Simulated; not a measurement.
{"formula": "Ta3Se2", "space_group": "Aem2", "property": "band gap", "method": {"name": "HSE06, without phonons or spin–orbit coupling, but for the values that name the coupling", "program": "dft"}, "notes": ["HSE06's band edges were sought on its k-mesh, at points where the ground state's bands lie at or near their edges, and where its own levels pointed to a narrower gap. So a place that symmetry doesn't fix is usually taken from those bands, and is only rough.", "The change that spin–orbit coupling makes to the gap is from HSE06 made self-consistent with it.", "In our tests on 16 gaps under 4 eV, HSE06 with the coupling was 0.2 eV narrower than measured on average, and it can be 1 eV narrower in an ionic crystal.", "Coordinates of k are in the reciprocal axes of the conventional cell.", "The remaining notes are on the crystal's structure and ground state.", "The ground state's band edges weren't searched for again with spin–orbit coupling, so its gap with that may be too wide. The ground state's two gaps alone don't show whether spin–orbit coupling has inverted the bands."], "caution": "Some of these results are doubtful; see the notes after them.", "values": {"band_gap_eV": 0.24, "gap_type": "direct", "valence_top_at": "near k = (0.11, 0.44, 0)", "conduction_bottom_at": "near k = (0.11, 0.44, 0)", "least_direct_gap_eV": 0.24, "band_gap_with_spin_orbit_eV": 0.0}, "structure": {"cell": {"a": 7.687, "b": 18.006, "c": 5.716}, "sites": [["Ta", "4c", 0.004, 0.25, 0], ["Ta", "4c", 0.337, 0.25, 0.264], ["Ta", "8d", 0.1008, 0.1157, 0.2526], ["Ta", "8d", 0.2738, 0.172, 0.7477], ["Se", "8d", 0.1741, 0.0423, 0.876], ["Se", "8d", 0.4182, 0.1159, 0.3782]], "relaxed_in": "r²SCAN+rVV10", "starting_structure": "a guess, made by putting other elements into another crystal's structure, and relaxing or resizing it with learned potentials"}, "ground_state": {"method": "r²SCAN+rVV10", "program": "dft", "energy_above_hull_meV_per_atom": 0, "band_gap_eV": 0.12, "band_gap_with_spin_orbit_eV": 0.13, "magnetic_order": "none"}, "notes_on_the_results": {"notes": ["With the coupling, any gap is under 0.05 eV.", "The remaining notes are on the crystal's structure and ground state.", "The crystal's relaxation moved far from the starting structure.", "The crystal's strongest bonds, judged by their lengths, formed layers before its relaxation, and now form a three-dimensional network."], "on_the_method": {"known_error": "In our tests on 27 semiconductors to which it gave under 1 eV, HSE06 missed the measured gap by 0.2 eV on average."}}, "run_times": {"this_property": ["HSE06 single point with band energies, 3 runs (20 atoms, 48 k-points): from 63 s (bands at 1 k-point) to 2.3 min (bands at 11 k-points) on 32 vCPUs (AMD EPYC), summing to 5.3 min.", "HSE06 single point with band energies, 6 runs (20 atoms): from 67 s (12 k-points, bands at 4 k-points) to 3.8 min (36 k-points, bands at 15 k-points) on 16 vCPUs (AMD EPYC), summing to 12 min.", "HSE06 single point (20 atoms, 48 k-points): 2.8 min on 32 vCPUs (AMD EPYC).", "HSE06 single point, 2 runs (20 atoms): 84 s (12 k-points) and 4.3 min (36 k-points) on 16 vCPUs (AMD EPYC).", "HSE06+SOC single point with band energies, 3 runs (20 atoms, 36 k-points): from 30 min (bands at 2 k-points) to 87 min (bands at 15 k-points) on 8 vCPUs (AMD EPYC), summing to 3.0 h.", "Together these used 33 vCPU-hours."]}}